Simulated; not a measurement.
{"formula": "HfTiInAl", "space_group": "P4mm", "property": "relaxed structure and formation energy", "method": {"name": "r²SCAN", "program": "dft", "known_error": "On alloys and other crystals with few anions or none in our tests, it missed measured formation enthalpies by 0.05 eV per atom and volumes by 1.5% on average. Its competing phases and elements may have used any of our builds. Put on one zero, their energies agreed within 0.13 meV per atom in nine of ten, but about one magnetic run in fifty ended in another state."}, "notes": ["A learned potential took the relaxation's first steps, and DFT finished it. No distortion of lower symmetry was looked for, except any that an order of spins or orbitals brings, so the crystal may be unstable against one.", "The values with spin–orbit coupling rest on a further run, with no atom moved and the spins started along c. All the others leave it out.", "The hull is built from a list of measured and predicted phases of these elements, in the same method. Most of those were relaxed by a learned potential and then loosely by DFT, which in a few left the potential's cell as it was.", "In our tests the cohesive energies of 22 transition metals missed by 0.4 eV per atom on average, and a compound carries its elements' errors in proportion.", "The states at the Fermi level are averaged over about 0.1 eV.", "Our list of phases has no other structure of this formula, so none was compared."], "caution": "Some of these results are doubtful; see the notes after them.", "values": {"formation_energy_eV_per_atom": -0.336, "energy_above_hull_meV_per_atom": 38, "cohesive_energy_eV_per_atom": 4.59, "band_gap_eV": 0.0, "states_at_fermi_level_per_eV_per_atom": 0.71, "unenhanced_sommerfeld_coefficient_mJ_per_K2_per_mol_of_atoms": 1.66, "density_g_per_cm3": 8.15, "volume_Å3_per_atom": 18.75, "magnetic_order": "ferromagnetic", "kind_of_order_is_decided_in_this_method": false, "net_moment_μB_per_formula_unit": 0.38, "formation_energy_with_spin_orbit_eV_per_atom": -0.337, "band_gap_with_spin_orbit_eV": 0.0, "states_at_fermi_level_with_spin_orbit_per_eV_per_atom": 0.71, "dimensions_of_bonding": 3, "is_polar": true, "nearest_neighbours_Å": {"Ti–Al": 2.81, "Hf–Al": 2.93, "In–In": 2.97}, "neighbours": {"Hf": "4 Al at 2.93 Å, 4 Hf at 2.97 Å and 4 In at 3.18 Å [cuboctahedron]", "Ti": "4 Al at 2.81 Å, 4 Ti at 2.97 Å and 4 In at 3.05 Å [cuboctahedron]", "In": "4 In at 2.97 Å, 4 Ti at 3.05 Å and 4 Hf at 3.18 Å [cuboctahedron]", "Al": "4 Ti at 2.81 Å, 4 Hf at 2.93 Å and 4 Al at 2.97 Å [cuboctahedron]"}, "shortest_distances_of_other_pairs_Å": {"Hf–Ti": 3.9}, "lowest_mixture_of_other_formulas": [{"formula": "Hf2Ti2Al3", "space_group": "P6/mmm", "share_of_atoms": 0.583, "formation_energy_eV_per_atom": -0.457, "structure_is_by_analogy": true}, {"formula": "Hf2In5", "space_group": "P4/mbm", "share_of_atoms": 0.194, "formation_energy_eV_per_atom": -0.251, "structure_is_from": "the Materials Project"}, {"formula": "TiIn", "space_group": "P4/mmm", "share_of_atoms": 0.167, "formation_energy_eV_per_atom": -0.263, "structure_is_from": "the Materials Project"}, {"formula": "HfIn", "space_group": "P4/mmm", "share_of_atoms": 0.056, "formation_energy_eV_per_atom": -0.257, "structure_is_by_analogy": true}], "energy_above_that_mixture_meV_per_atom": 38}, "structure": {"cell": {"a": 2.974, "c": 8.483}, "sites": [["Hf", "1a", 0, 0, 0], ["Ti", "1a", 0, 0, 0.4598], ["In", "1b", 0.5, 0.5, 0.7195], ["Al", "1b", 0.5, 0.5, 0.2398]], "relaxed_in": "r²SCAN", "before_relaxation": {"source": "a calculated one from the Alexandria database", "space_group": "P4mm", "cell": {"a": 2.983, "c": 8.53}, "sites": [["Hf", "1a", 0, 0, 0], ["Ti", "1a", 0, 0, 0.4568], ["In", "1b", 0.5, 0.5, 0.718], ["Al", "1b", 0.5, 0.5, 0.2389]]}}, "notes_on_the_results": {"notes": ["The formation energy is relative to hcp Hf, ω-Ti (lower in r²SCAN than its usual form), tetragonal In and fcc Al.", "The magnetic order is undecided, since the lowest states are too close to rank with confidence. DFT often gives a metal weak moments that the real one lacks, so this one's may not be real."]}, "run_times": {"relaxation_and_ground_state": ["The learned potential PET-MAD, first guess at the structure, which DFT may not use (4 atoms): 17 s on 4 vCPUs (Intel Xeon).", "r²SCAN single point, 15 runs: from 8 s (4 atoms, 432 k-points, light settings) to 71 s (8 atoms, 216 k-points, spin-polarised, light settings) on 4 vCPUs (Intel Xeon), summing to 6.8 min.", "r²SCAN single point (8 atoms, 1,600 k-points, spin-polarised): 25 s on 16 vCPUs (Intel Xeon).", "r²SCAN relaxation, 2 runs (4 atoms, 486 k-points, spin-polarised, 5 steps): 33 to 58 s each on 4 vCPUs (Intel Xeon).", "r²SCAN relaxation, 4 runs (4 atoms): from 14 s (2,890 k-points, 4 steps) to 62 s (3,200 k-points, spin-polarised, 4 steps) on 16 vCPUs (Intel Xeon), summing to 2.4 min.", "r²SCAN single point with band energies (4 atoms, 3,200 k-points, bands at 278 k-points, spin-polarised): 20 s on 16 vCPUs (Intel Xeon).", "r²SCAN single point with density of states (4 atoms, 2,000 k-points, spin-polarised): 54 s on 4 vCPUs (Intel Xeon).", "r²SCAN+SOC single point with density of states (4 atoms, 2,000 k-points): 48 s on 16 vCPUs (Intel Xeon).", "Together these used 1.7 vCPU-hours."]}}